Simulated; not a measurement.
{"formula": "IrSe2", "space_group": "Pnma", "property": "effective masses", "method": {"name": "r²SCAN without spin–orbit coupling or phonons, as the bare bands' conductivity masses, averaged over each edge's carriers at 300 K", "program": "Our DFT code and BoltzTraP2 26.3.1"}, "notes": ["A carrier's mass is the harmonic mean over directions.", "The distance to the next band is the least at one k-point, among the states within 0.1 eV of the edge.", "Coordinates of k are in the reciprocal axes of the conventional cell."], "caution": "Some of these results are doubtful; see the notes after them.", "structure": {"cell": {"a": 21.147, "b": 3.762, "c": 5.98}, "sites": [["Ir", "4c", 0.0764, 0.25, 0.0692], ["Ir", "4c", 0.3048, 0.25, 0.057], ["Se", "4c", 0.1223, 0.25, 0.4501], ["Se", "4c", 0.2617, 0.25, 0.6814], ["Se", "4c", 0.3614, 0.25, 0.4264], ["Se", "4c", 0.491, 0.25, 0.7236]], "relaxed_in": "r²SCAN", "starting_structure": "a measured one from the Crystallography Open Database"}, "values": {"electron_mass_mₑ": 0.94, "electron_masses_by_direction_mₑ": {"along c": 0.77, "along a": 0.9, "along b": 1.3}, "electron_density_of_states_mass_mₑ": 1.6, "effective_density_of_conduction_states_at_300_K_per_cm3": 5.3e+19, "conduction_bottom_at": "zone-boundary point k = (0, 0.5, 0.5)", "distance_to_the_next_conduction_band_eV": 0.0, "hole_mass_mₑ": 1.3, "hole_masses_by_direction_mₑ": {"along b": 0.78, "along a": 1.4, "along c": 3.1}, "hole_density_of_states_mass_mₑ": 2.9, "effective_density_of_valence_states_at_300_K_per_cm3": 1.2e+20, "valence_top_at": "near k = (0, 0.15, 0.05)", "distance_to_the_next_valence_band_eV": 0.0}, "ground_state": {"method": "r²SCAN", "program": "our DFT code", "energy_above_hull_meV_per_atom": 0, "magnetic_order": "none"}, "notes_on_the_results": {"notes": ["Two bands meet at the conduction bottom.", "The gap of these bands, 0.24 eV, is well under HSE06's with spin–orbit coupling, 0.68, so their edges may be other states than the real ones, or have other shapes.", "The remaining notes are on the crystal's structure and ground state.", "Only estimates put some other structures of this formula higher, so one may still be lower. They rest partly on a stored DFT result in VASP's r²SCAN, shifted by a fit to the scale of our DFT code's r²SCAN, and partly on a structure that a learned potential relaxed, and DFT didn't.", "In r²SCAN, a gap as narrow as this crystal's is often half the real one, or less."], "on_the_method": {"known_error": "These bands' gap is far from HSE06's, which our tests don't cover, and a light band's mass can then be off by a factor of two or more."}}, "run_times": {"this_property": ["Our DFT code, r²SCAN single point with band energies, 6 runs (24 atoms, 48 k-points): from 33 s (bands at 39 k-points) to 75 s (bands at 178 k-points) on 16 vCPUs, summing to 6.1 min.", "Our DFT code, r²SCAN single point with band energies (24 atoms, 48 k-points, bands at 1 k-point): 35 s on 4 vCPUs (AMD EPYC).", "BoltzTraP2, band interpolation and Boltzmann transport (24 atoms, 8 bands, 625 irreducible k-points): 15 s on 4 vCPUs (Intel Xeon).", "Together these used 1.7 vCPU-hours."]}}